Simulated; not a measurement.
{"series": "Exchange of H in TaH5 with a co-reactant, in the gas", "what_changes": "the co-reactant", "about": "These values are gathered from the members' own records, and the series may have further members that aren't given here. A pair of members is compared in the methods that have both. The methods disagree on it if two put it in opposite orders, each by more than any stated margin, and it's otherwise too close to tell if one is within that margin. Signs are counted likewise. A percentage is null where the mean size is within the margin. Agreement between methods doesn't show that they're right.", "quantities": [{"quantity": "the reaction's enthalpy at 298 K, in kJ/mol", "methods_and_checks": ["Single points, in Gaussian bases, on PBE0-D3(BJ) structures, with shared vibrational and spin–orbit terms. CCSD(T) is in a triple-zeta basis, with MP2's correction to quadruple zeta. A member may never have been made. The check that follows covers only the members that are marked as within it. On 30 measured exchange enthalpies (nearly all the mean, per ligand, of replacing all of a centre's halides, methyls or hydrides with HF or water), ωB97M-V is off by a mean of 5 kJ/mol (11%), and passes the marks that were set beforehand."], "members": [{"member": "HF, which leaves F on the centre and gives H–H", "note": "It's within the check.", "ωB97M-V": -221.3, "PBE0-D3(BJ)": -215.4, "r²SCAN-D4": -231.4, "ωB97M(2)": -226.9, "CCSD(T)": -228.5}, {"member": "NH3, which leaves NH2 on the centre and gives H–H", "ωB97M-V": -138.6, "PBE0-D3(BJ)": -141.4, "r²SCAN-D4": -150.8, "ωB97M(2)": -148.4, "CCSD(T)": -150.3}, {"member": "H2O, which leaves OH on the centre and gives H–H", "ωB97M-V": -193.1, "PBE0-D3(BJ)": -190.7, "r²SCAN-D4": -204.4, "ωB97M(2)": -201.9, "CCSD(T)": -203.5}, {"member": "H2S, which leaves SH on the centre and gives H–H", "ωB97M-V": -130.5, "PBE0-D3(BJ)": -140.2, "r²SCAN-D4": -147.7, "ωB97M(2)": -142.4, "CCSD(T)": -144.1}], "agreement": {"margin": 4.0, "all methods": {"on_each_member's_sign": {"agree": 4, "disagree": 0}, "on_each_pair's_order": {"agree": 5, "disagree": 0, "too_close_to_tell": 1}}, "PBE0-D3(BJ) against ωB97M-V": {"on_each_member's_sign": {"agree": 4, "disagree": 0}, "on_each_pair's_order": {"agree": 5, "disagree": 0, "too_close_to_tell": 1}, "mean_difference": -1.05, "mean_absolute_difference_as_percent_of_the_mean_size": 3.0, "mean_absolute_difference_in_changes_between_members_as_percent_of_their_mean_size": 15.9}, "r²SCAN-D4 against ωB97M-V": {"on_each_member's_sign": {"agree": 4, "disagree": 0}, "on_each_pair's_order": {"agree": 5, "disagree": 0, "too_close_to_tell": 1}, "mean_difference": -12.7, "mean_absolute_difference_as_percent_of_the_mean_size": 7.4, "mean_absolute_difference_in_changes_between_members_as_percent_of_their_mean_size": 6.8}, "ωB97M(2) against ωB97M-V": {"on_each_member's_sign": {"agree": 4, "disagree": 0}, "on_each_pair's_order": {"agree": 6, "disagree": 0}, "mean_difference": -9.03, "mean_absolute_difference_as_percent_of_the_mean_size": 5.3, "mean_absolute_difference_in_changes_between_members_as_percent_of_their_mean_size": 6.1}, "CCSD(T) against ωB97M-V": {"on_each_member's_sign": {"agree": 4, "disagree": 0}, "on_each_pair's_order": {"agree": 6, "disagree": 0}, "mean_difference": -10.7, "mean_absolute_difference_as_percent_of_the_mean_size": 6.3, "mean_absolute_difference_in_changes_between_members_as_percent_of_their_mean_size": 6.3}}}, {"quantity": "the saddle point's enthalpy over the separate reactants at 298 K, in kJ/mol", "methods_and_checks": ["Single points, in Gaussian bases, on PBE0-D3(BJ) structures, with shared vibrational and spin–orbit terms. CCSD(T) is in a triple-zeta basis, with MP2's correction to quadruple zeta. A member may never have been made. The check that follows covers only the members that are marked as within it. A check on 9 measured activation energies (of β-hydride elimination from alkyls of B, Al and Ga, and of the decay of SiH4, Si2H6 and GeH4) missed its marks, as only 5 gave a saddle in PBE0. With ωB97M-V added for such saddles, 9 of the same cases give one, and ωB97M-V is off by a mean of 10 kJ/mol (6.3%), and most on Si2H6, whose saddle lies under its products. Its changes between like molecules are 83% off, and too few are clear for a verdict. Any complex of the two reactants isn't calculated here. Where a Lewis acid meets a base such as NH3 or H2O, the barrier from their complex can be higher by 100 kJ/mol or more."], "members": [{"member": "HF, which leaves F on the centre and gives H–H", "note": "The saddle lies below the separate reactants, which first bind to each other.", "ωB97M-V": -39.7, "PBE0-D3(BJ)": -44.3, "r²SCAN-D4": -56.2, "ωB97M(2)": -41.4, "CCSD(T)": -36.2}, {"member": "NH3, which leaves NH2 on the centre and gives H–H", "note": "PBE0-D3(BJ) gave no saddle here that could be followed down to both sides, so for this barrier the structures and vibrations of the saddle and the reactants are ωB97M-V's. The saddle lies below the separate reactants, which first bind to each other.", "ωB97M-V": -31.2, "PBE0-D3(BJ)": -48.9, "r²SCAN-D4": -52.9, "ωB97M(2)": -40.6, "CCSD(T)": -36.6}, {"member": "H2O, which leaves OH on the centre and gives H–H", "note": "The saddle lies below the separate reactants, which first bind to each other.", "ωB97M-V": -39.6, "PBE0-D3(BJ)": -53.1, "r²SCAN-D4": -62.5, "ωB97M(2)": -48.3, "CCSD(T)": -45.5}, {"member": "H2S, which leaves SH on the centre and gives H–H", "note": "The saddle lies below the separate reactants, which first bind to each other.", "ωB97M-V": -4.7, "PBE0-D3(BJ)": -30.7, "r²SCAN-D4": -35.3, "ωB97M(2)": -14.1, "CCSD(T)": -13.0}], "agreement": {"margin": 4.0, "all methods": {"on_each_member's_sign": {"agree": 4, "disagree": 0}, "on_each_pair's_order": {"agree": 4, "disagree": 1, "too_close_to_tell": 1}}, "PBE0-D3(BJ) against ωB97M-V": {"on_each_member's_sign": {"agree": 4, "disagree": 0}, "on_each_pair's_order": {"agree": 4, "disagree": 1, "too_close_to_tell": 1}, "mean_difference": -15.4, "mean_absolute_difference_as_percent_of_the_mean_size": 53.6, "mean_absolute_difference_in_changes_between_members_as_percent_of_their_mean_size": 60.3}, "r²SCAN-D4 against ωB97M-V": {"on_each_member's_sign": {"agree": 4, "disagree": 0}, "on_each_pair's_order": {"agree": 4, "disagree": 0, "too_close_to_tell": 2}, "mean_difference": -22.9, "mean_absolute_difference_as_percent_of_the_mean_size": 79.6, "mean_absolute_difference_in_changes_between_members_as_percent_of_their_mean_size": 38.4}, "ωB97M(2) against ωB97M-V": {"on_each_member's_sign": {"agree": 4, "disagree": 0}, "on_each_pair's_order": {"agree": 4, "disagree": 0, "too_close_to_tell": 2}, "mean_difference": -7.3, "mean_absolute_difference_as_percent_of_the_mean_size": 25.3, "mean_absolute_difference_in_changes_between_members_as_percent_of_their_mean_size": 21.0}, "CCSD(T) against ωB97M-V": {"on_each_member's_sign": {"agree": 4, "disagree": 0}, "on_each_pair's_order": {"agree": 4, "disagree": 0, "too_close_to_tell": 2}, "mean_difference": -4.03, "mean_absolute_difference_as_percent_of_the_mean_size": 20.1, "mean_absolute_difference_in_changes_between_members_as_percent_of_their_mean_size": 31.7}}}]}